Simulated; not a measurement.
{"formula": "VOCl3", "space_group": "Pnma", "property": "refractive index and optical absorption", "method": {"name": "r²SCAN+rVV10 by independent particles, moved to HSE06's gap, without excitons, local fields, phonons or spin–orbit coupling", "program": "dft", "known_error": "In our tests on three crystals of molecules or rare-gas atoms the refractive index was 6 to 9% too high, partly because their relaxed cells are denser than the measured ones."}, "notes": ["The onsets rest on HSE06's gap, which is too narrow in such crystals, and leave out excitons, which lower a real edge and so take back much of that error, or reverse it. In our two tests, that gap lay 0.3 and 0.4 eV above the measured edge of absorption.", "Coordinates of k are in the reciprocal axes of the conventional cell.", "The remaining notes are on the crystal's structure and ground state.", "In a crystal of molecules, the gap in r²SCAN+rVV10 was typically 35 to 45% narrower than by G₀W₀ in our tests."], "structure": {"cell": {"a": 4.828, "b": 9.109, "c": 11.241}, "sites": [["V", "4c", 0.1331, 0.25, 0.0448], ["O", "4c", 0.3094, 0.25, 0.4513], ["Cl", "4c", 0.2557, 0.25, 0.8623], ["Cl", "8d", 0.2294, 0.5555, 0.6327]], "relaxed_in": "r²SCAN+rVV10", "starting_structure": "a calculated one from the Materials Project"}, "values": {"refractive_index_at_long_wavelengths": 1.92, "electronic_permittivity": 3.68, "refractive_index_at_589_nm": 2.0, "refractive_index_at_589_nm_by_polarisation": {"along a": 1.94, "along b": 2.03, "along c": 2.02}, "birefringence_at_long_wavelengths": 0.052, "birefringence_at_589_nm": 0.086, "abbe_number": 15, "onset_of_direct_absorption_at_1_per_μm_eV": 3.93, "onset_above_band_gap_eV": 0.05, "onset_of_direct_absorption_at_10_per_μm_eV": 4.1, "direct_absorption_at_589_nm_per_μm": 0, "efficiency_of_an_ideal_solar_cell_0.5_μm_thick_by_direct_absorption_percent": 0.1}, "ground_state": {"method": "r²SCAN+rVV10", "program": "dft", "energy_above_hull_meV_per_atom": 7, "magnetic_order": "none"}, "notes_on_the_results": {"notes": ["Every transition is moved up by 1.04 eV, which makes the least direct gap 3.88 eV, as in HSE06. That is also its band gap.", "The transition across r²SCAN+rVV10's least direct gap, at a point near k = (0.43, 0, 0), is weak: its Kane energy 2|p|²/m is 0.07 eV, as a mean over polarisations (0.20 along a, 0.00 along b and 0.00 along c). That is summed over the 2 transitions within about 0.03 eV of the lowest. The first transition at that point whose mean Kane energy is 1 eV or more lies 1.64 eV higher.", "Some polarisation reaches 1 per μm at 3.88 eV, and at 4.01 eV all of them do, a spread of 0.13 eV. By axis, it is first reached at 3.88 eV along a, 3.95 eV along b and 4.01 eV along c.", "Up to 11 eV, the mean ε₂, smoothed by 0.1 eV, has 5 peaks, of which the lowest in energy and the most prominent are 5.2 at 4.4 eV, 4.2 at 5.6 eV, 4.1 at 6.8 eV and 4.2 at 7.6 eV.", "The remaining notes are on the crystal's structure and ground state.", "The crystal lies 7 meV per atom above another structure of this formula, one built by analogy with a form of NbOCl₃, in space group P-42_1m."]}, "run_times": {"this_property": ["HSE06 single point with band energies (20 atoms, 30 k-points, bands at 8 k-points): 28 s on 32 vCPUs (AMD EPYC).", "r²SCAN+rVV10 single point with independent-particle optics (20 atoms, 40 k-points, 20-point k-mesh for the optics, 191 bands, k·p interpolation between the k-points): 99 s on 4 vCPUs (AMD EPYC).", "r²SCAN+rVV10 single point with independent-particle optics (20 atoms, 40 k-points, 1 k-point for the optics, 60 empty bands): 44 s on 4 vCPUs (AMD EPYC).", "Together these used 24 vCPU-minutes."]}}